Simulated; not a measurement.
{"kind": "a ferroelectric domain wall's energy and its barrier to moving", "material": "BN", "phase": "wurtzite (P6₃mc), whose non-polar parent has flat hexagonal layers. That phase is assumed, and needn't be the stable one, nor switch in practice", "condition": "a bulk crystal strained across its polar axis, by +4% in both directions, with c relaxed, as in a film", "wall": "180° wall on (11-20), the armchair inversion boundary", "method": "Plane-wave PAW DFT at 0 K, with no applied field and no zero-point energy, in our DFT code, whose builds are named with the runs below. The main method is r²SCAN+rVV10, on whose forces the structures were relaxed. The periodic cell has 60 sites and two walls, and is 20 Å long. Its first two vectors are the single domain's, and its third was free, under that domain's own stress, so that the energies are enthalpies. The two domains were joined at a plane and relaxed, from 3 starts. The learned potential PET-MAD then relaxed 15 shaken or shifted copies of one wall, and found no other low form that passed our tests. The step is a climbing elastic band of 7 images, on which one wall moves by 1.32 Å to its next like place, everywhere at once. PET-MAD relaxed 4 starting paths, and DFT 2 of them, with steps that the potential proposed. All that was done again in r²SCAN and PBEsol, each from its own relaxed crystal. The values in LDA and HSE06 are single points on the main method's structures, stretched to each one's own lattice, which tend to agree better than separate relaxations would. Our DFT code's energies are on a 5×4×1 k-mesh through Γ, where the relaxations had it shifted, at a cutoff of 540 eV (510 in HSE06). Its search for lower electronic states was on for each of those points, which were closed shells, without spin. A real wall moves far more easily, by small nuclei and with the help of heat.", "numerical_checks": "In a few early wurtzites and PbTiO₃, VASP's wall energies and barriers on the same structures lay within 3% of these. In 19 walls a search three times as wide changed no energy by over 0.1%, and lowered no barrier by over 3.4 mJ/m² (7%). In short cells of 17 wurtzites and PbTiO₃ the RPA's wall energies lay 3 to 14% over r²SCAN's, and its barriers within 9%. In AgI, CuI and CuBr its energies were 25 to 290% higher, and its barriers up to 41%. In nine fluorites its energies lay within 3%, but for the Pbca wall's, which were about 10 mJ/m² (35 to 71%) lower, and its barriers were up to 54% higher. In longer cells GaN's values moved by under 1%, and the energy and barrier of PbTiO₃'s 90° wall by 1.5 and 11%.", "series": ["The 180° wall on (11-20), the armchair inversion boundary, in bulk BN that is strained across its polar axis, changing the biaxial strain"], "lab_check": "No measured barrier or binding energy was found, nor any directly measured wall energy, so those are unchecked. The main method met five of six marks on walls' structure and gap, which were set beforehand. At GaN's (10-10) wall one domain's Ga layers lie 7.5 pm along c from the other's N layers, against a measured 8 ± 1 (7% less), and the wall expands by 4.7 pm, against 0 ± 4, which is the miss (1.7% of the planes' spacing; Labat et al., doi:10.1021/acsnano.5b03857). That plane is lower than (11-20), as is seen. The gap there is unchanged within 0.4%, where luminescence suggests a fall of 0.55% (arXiv:1607.04036). That met its mark only barely, so small changes of a gap shouldn't be trusted. In GaN with 31% Sc, the steps between facing columns are 2% larger for the metals, and 15% smaller for N, than those imaged in a film that its authors modelled at that share (arXiv:2312.08645).", "doubts": ["Some of these results are doubtful; see the notes after them."], "wall_energy_mJ_per_m2": {"r²SCAN+rVV10": 790.3, "r²SCAN": 766.8, "PBEsol": 772.4, "LDA": 819.9, "HSE06": 774.6}, "barrier_to_one_step_mJ_per_m2": {"r²SCAN+rVV10": 929.6, "r²SCAN": 931.3, "PBEsol": 889.0, "LDA": 926.0, "HSE06": 963.3}, "agreement": "The methods agree on the sign of the wall's energy, and span 6% of the largest value. The methods agree on the sign of the barrier, and span 8% of the largest value.", "frame": "The wall lies in the xy plane, with the domain A above it and B below, and a step moves it upwards, so that B grows. From the non-polar parent, A's cations are shifted against its anions towards +x, and B's towards −x, and at a 90° wall both towards +z as well. A row is a line of atoms along x.", "in_r²SCAN+rVV10": {"single_domain": {"lattice_Å": {"a": 2.644, "c": 4.187}, "tensile_stress_GPa": {"a": 36.7, "c": 0.0}, "change_of_polarisation_as_the_wall_passes_by_Berry_phases_µC_per_cm2": 403.4}, "expansion_across_the_wall_pm": 4, "offset_of_A's_cation_lattice_from_B's_along_x_and_y_pm": [66, 0], "rows_across_the_wall": {"columns": "element, height above the wall (Å), shift along x (Å) from the middle of its three anions in the basal plane and the two along c", "rows": ["B -4.6 -0.526", "B -4.6 -0.526", "B -3.3 -0.527", "B -3.3 -0.527", "B -2.0 -0.530", "B -2.0 -0.530", "B -0.7 -0.455", "B -0.7 -0.455", "B 0.7 0.455", "B 0.7 0.455", "B 2.0 0.530", "B 2.0 0.530", "B 3.3 0.527", "B 3.3 0.527", "B 4.6 0.526", "B 4.6 0.526"]}, "bonds_and_charges": {"about": "An ion's neighbours are the counter-ions within 1.27 times the mean of its three shortest bonds.", "in_a_domain": {"B": {"ions_by_number_of_neighbours": {"4": 2}, "shortest_mean_longest_bond_Å": [1.567, 1.603, 1.614], "least_and_most_Bader_charge": [2.24, 2.24]}, "N": {"least_and_most_Bader_charge": [-2.24, -2.24]}}, "within_2.9_Å_of_the_wall": {"B": {"ions_by_number_of_neighbours": {"4": 8}, "shortest_mean_longest_bond_Å": [1.558, 1.596, 1.641], "least_and_most_Bader_charge": [2.24, 2.25]}, "N": {"least_and_most_Bader_charge": [-2.25, -2.24]}}, "the_same_at_the_top_of_the_step": {"B": {"ions_by_number_of_neighbours": {"3": 1, "4": 7}, "shortest_mean_longest_bond_Å": [1.547, 1.59, 1.63], "least_and_most_Bader_charge": [2.22, 2.26]}, "N": {"least_and_most_Bader_charge": [-2.28, -2.17]}}}, "step": {"wall's_area_in_the_cell_Å2": 19.2, "images'_energies_meV": [0, 225, 877, 1112, 700, 1112, 861, 221, 0], "share_of_the_step's_dipole_by_formal_charges": [0.0, 0.07, 0.2, 0.3, 0.5, 0.7, 0.8, 0.93, 1.0], "furthest_move": "B, by 0.67 Å", "order": "The cell's 2 moving rows go one after another.", "field_that_would_tilt_every_image_below_the_start_to_first_order_MV_per_cm": 69.0}}, "in_r²SCAN": {"lattice_Å": {"a": 2.646, "c": 4.19}, "tensile_stress_GPa": {"a": 36.5, "c": 0.0}, "change_of_polarisation_as_the_wall_passes_by_Berry_phases_µC_per_cm2": 402.9}, "in_PBEsol": {"lattice_Å": {"a": 2.643, "c": 4.184}, "tensile_stress_GPa": {"a": 35.9, "c": 0.0}, "change_of_polarisation_as_the_wall_passes_by_Berry_phases_µC_per_cm2": 401.8}, "band_edges": {"about": "On the k-mesh, with the potentials lined up in the middles of the domains.", "r²SCAN+rVV10": {"gap_of_a_single_domain_eV": 5.878, "gap_of_the_cell_with_walls_eV": 5.837, "shifts_of_its_valence_and_conduction_edges_eV": [-0.02, -0.07]}, "HSE06": {"gap_of_a_single_domain_eV": 6.704, "gap_of_the_cell_with_walls_eV": 6.672, "shifts_of_its_valence_and_conduction_edges_eV": [-0.03, -0.06]}}, "structure_in_r²SCAN+rVV10": {"about": "The atoms within 5.5 Å of the plane where the domains were joined, in Å.", "cell": [[4.187, 0.0, 0.0], [0.0, 4.579, 0.0], [0.0, 2.289, 19.908]], "atoms": ["B -0.337 3.739 -4.643", "B 1.756 0.689 -4.643", "N 0.189 0.687 -4.643", "N 2.282 3.741 -4.643", "B -0.338 1.451 -3.323", "B 1.756 2.977 -3.323", "N 0.188 2.977 -3.322", "N 2.282 1.451 -3.322", "B -0.339 3.742 -1.993", "B 1.755 0.686 -1.993", "N 0.192 0.684 -1.995", "N 2.285 3.744 -1.995", "B -0.341 1.477 -0.709", "B 1.752 2.951 -0.709", "N 0.195 2.958 -0.707", "N 2.288 1.469 -0.707", "B 0.329 3.766 0.715", "B 2.422 0.661 0.715", "N -0.207 0.669 0.713", "N 1.886 3.759 0.713", "B 0.326 1.452 2.000", "B 2.420 2.975 2.000", "N -0.204 2.973 2.001", "N 1.889 1.455 2.001", "B 0.325 3.740 3.330", "B 2.419 0.687 3.330", "N -0.201 0.688 3.329", "N 1.893 3.740 3.329", "B 0.325 1.450 4.649", "B 2.419 2.977 4.649", "N -0.201 2.976 4.649", "N 1.892 1.451 4.649"]}, "notes_on_the_results": {"doubts": ["In PBEsol: The band didn't fully converge, and the largest force at its top is 0.04 eV/Å."]}, "run_times": ["r²SCAN+rVV10 relaxation of the unit cell in our DFT code, with starts or steps proposed by the learned potential PET-MAD, and its Berry phases, 2 runs (4 atoms): 34 to 35 s each on 8 vCPUs (AMD EPYC).", "r²SCAN+rVV10 relaxations and elastic bands of a clean wall in our DFT code, with starts or steps proposed by the learned potential PET-MAD (60 atoms): 424 s on 16 vCPUs (AMD EPYC).", "r²SCAN+rVV10 single points in our DFT code, with a search for lower electronic states (60 atoms): 30 s on 16 vCPUs (AMD EPYC).", "LDA relaxation of the unit cell in our DFT code, with starts or steps proposed by the learned potential PET-MAD, and its Berry phases, 2 runs (4 atoms): 23 to 26 s each on 8 vCPUs (AMD EPYC).", "LDA single points in our DFT code, with a search for lower electronic states (60 atoms): 21 s on 16 vCPUs (AMD EPYC).", "HSE06 relaxation of the unit cell in our DFT code, with starts or steps proposed by the learned potential PET-MAD, 2 runs (4 atoms): 23 to 50 s each on 8 vCPUs (AMD EPYC).", "HSE06 single points in our DFT code, with a search for lower electronic states (60 atoms): 17 s on one H200.", "r²SCAN relaxation of the unit cell in our DFT code, with starts or steps proposed by the learned potential PET-MAD, and its Berry phases, 2 runs (4 atoms): 27 to 46 s each on 8 vCPUs (AMD EPYC).", "r²SCAN relaxations and elastic bands of a clean wall in our DFT code, with starts or steps proposed by the learned potential PET-MAD (60 atoms): 269 s on 16 vCPUs (AMD EPYC).", "r²SCAN single points in our DFT code, with a search for lower electronic states (60 atoms): 13 s on 16 vCPUs (AMD EPYC).", "PBEsol relaxation of the unit cell in our DFT code, with starts or steps proposed by the learned potential PET-MAD, and its Berry phases, 2 runs (4 atoms): 21 to 25 s each on 8 vCPUs (AMD EPYC).", "PBEsol relaxations and elastic bands of a clean wall in our DFT code, with starts or steps proposed by the learned potential PET-MAD (60 atoms): 519 s on 16 vCPUs (AMD EPYC).", "PBEsol single points in our DFT code, with a search for lower electronic states (60 atoms): 18 s on 16 vCPUs (AMD EPYC)."]}